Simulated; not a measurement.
{"formula": "LaAu", "space_group": "Pnma", "property": "relaxed structure and ground state", "method": {"name": "rVV10", "program": "VASP 6.6.1", "in_general": "The crystal is relaxed with density functional theory in VASP, a plane-wave PAW code, using rVV10, a nonlocal van der Waals functional, with spin. DFT starts from a learned potential's guess (PET-MAD or PET-OMat) where that lies near the starting structure, and from the starting structure too where the guess goes far. A few collinear magnetic orders are tried wherever a moment survives, and the relaxation keeps the starting symmetry unless such an order lowers it. All this is at 0 K, for perfectly ordered crystals, without zero-point energy, spin–orbit coupling or a Hubbard U. VASP gives the energies, forces and stresses, and our own optimiser moves the atoms and the cell, with the stress corrected for the finite cutoff."}, "values": {"volume_Å3_per_atom": 28.53, "density_g_per_cm3": 9.77, "formation_energy_eV_per_atom": -0.85, "band_gap_eV": 0.0, "magnetic_order": "none"}, "structure": {"cell": {"a": 7.646, "b": 4.952, "c": 6.028}, "sites": [["La", "4c", 0.1863, 0.25, 0.1467], ["Au", "4c", 0.0421, 0.25, 0.6562]], "relaxed_in": "rVV10", "starting_structure": "a calculated one from the Materials Project", "before_relaxation": {"space_group": "Pnma", "cell": {"a": 7.651, "b": 4.894, "c": 5.885}, "sites": [["La", "4c", 0.1878, 0.25, 0.147], ["Au", "4c", 0.0399, 0.25, 0.6513]]}}, "notes_on_the_results": {"notes": ["Relaxed LaAu: space group Pnma, 8 atoms in the primitive cell, 28.53 Å³ per atom, 9.77 g/cm³", "Neighbours: La has 7 Au at 3.16 to 3.28 Å and 6 La at 4.02 Å. Au has 7 La at 3.16 to 3.28 Å and 2 Au at 3.18 Å.", "Formation energy: −0.850 eV per atom, from double hcp La (space group P6_3/mmc) and fcc Au (space group Fm-3m).", "Magnetism: no moments. No lower state came from starting with parallel spins.", "Band gap (rVV10): none, so it is a metal. The density of states at the Fermi level, averaged over about 0.1 eV, is 0.89 per eV per atom."]}, "run_times": {"this_calculation": ["VASP, rVV10 single point, 4 runs (8 atoms): from 59 s (24 k-points, spin-polarised, light settings) to 2.3 min (200 k-points) on 16 vCPUs, summing to 6.7 min.", "The learned potential PET-OMat, finite-difference Hessian to precondition DFT's relaxation (8 atoms): 7 s on 4 vCPUs (Intel Xeon).", "VASP, rVV10 relaxation (8 atoms, 90 k-points, 4 steps): 4.4 min on 16 vCPUs (AMD EPYC).", "VASP, rVV10 single point with band energies (8 atoms, 200 k-points, bands at 116 k-points): 7.0 min on 16 vCPUs (Intel Xeon).", "Together these used 4.8 vCPU-hours."]}}